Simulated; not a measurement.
{"formula": "TlInSe2", "space_group": "I4/mcm", "property": "quasiparticle band gap", "method": {"name": "G₀W₀ from r²SCAN, without phonons or spin–orbit coupling, but for the values that name the coupling", "program": "dft", "known_error": "In our tests on nine simple compounds of Tl, Pb or Bi, G₀W₀ from r²SCAN was 0.3 eV too wide on average with spin–orbit coupling."}, "notes": ["For the gap with spin–orbit coupling, each band edge is moved as the coupling moves it in r²SCAN.", "The DFT code gives the quasiparticle levels, and our own scripts extrapolate them in plane waves and k-points and interpolate them onto a denser mesh of k-points.", "Coordinates of k are in the reciprocal axes of the conventional cell."], "structure": {"cell": {"a": 8.06, "c": 6.858}, "sites": [["Tl", "4a", 0, 0, 0.25], ["In", "4b", 0, 0.5, 0.25], ["Se", "8h", 0.1736, 0.6736, 0]], "relaxed_in": "r²SCAN+rVV10", "starting_structure": "a measured one from the Crystallography Open Database"}, "values": {"band_gap_eV": 1.55, "gap_type": "direct", "valence_top_at": "zone-boundary point k = (1, 0, 0)", "conduction_bottom_at": "zone-boundary point k = (1, 0, 0)", "least_direct_gap_eV": 1.55, "numerical_error_eV": 0.06, "quasiparticle_weight_at_valence_top": 0.77, "quasiparticle_weight_at_conduction_bottom": 0.81, "gap_between_the_same_states_in_r²SCAN_eV": 0.95, "gap_between_the_same_states_with_bare_exchange_eV": 5.5, "band_gap_with_spin_orbit_eV": 1.33, "least_direct_gap_with_spin_orbit_eV": 1.33}, "measured": ["The measured band gap is 1.18 eV, at 300 K, taken here to be of the form with space group I4/mcm (quoted by Martynyuk-Lototska et al., Phase Transitions, 2019).", "A measured gap includes the effects of vibrations and of spin–orbit coupling, which usually narrow it, and an optical one is lower again by the exciton's binding. Where the gap is indirect, a value that isn't said to be direct or indirect may be the lowest direct gap.", "Measured: band gap 1.22 eV (single crystal, 300 K, indirect).", "Measured: band gap 1.12 eV (thermal gap from electrical transport).", "Measured: band gap 1.2 eV (indirect).", "Measured: smallest direct gap 1.36 eV (TlSe type, single crystal, forbidden direct transition, extrapolated to zero pressure, optical absorption).", "Measured: smallest direct gap 1.36 eV (TlSe type, single crystal, forbidden direct transition fit, optical absorption)."], "ground_state": {"method": "r²SCAN+rVV10", "program": "dft", "energy_above_hull_meV_per_atom": 0, "band_gap_eV": 0.92, "band_gap_with_spin_orbit_eV": 0.7, "magnetic_order": "none"}, "notes_on_the_results": {"notes": ["G₀W₀ starts from r²SCAN without rVV10, whose gap on this structure is 0.95 eV.", "On 64 k-points, with the screening and the empty bands cut off at 100 eV, G₀W₀'s gap is an unconverged 1.33 eV. Extrapolating the mesh, from 32 and 64 points, changes that by −0.02 eV. Extrapolating the basis, by runs with harder PAW files and cutoffs of up to 260 eV on a coarser mesh, and by a remainder that is fitted to higher cutoffs in small cells, changes it by +0.25 eV. The numerical error is about ±0.06 eV, mostly from the basis."]}, "run_times": {"this_property": ["G₀W₀@r²SCAN quasiparticle energies with their ground state, 4 runs (8 atoms): from 13 s (4 k-points, 564 bands, 100 eV screening cutoff) to 35 s (4 k-points, 1,146 bands, 165 eV screening cutoff) on 4 vCPUs (AMD EPYC), summing to 98 s.", "G₀W₀@r²SCAN quasiparticle energies with their ground state, 2 runs (8 atoms): 13 s (4×4×4 k-mesh, 564 bands, 100 eV screening cutoff) and 31 s (4 k-points, 2,195 bands, 260 eV screening cutoff) on 16 vCPUs.", "r²SCAN single point, 2 runs (8 atoms): 4 s (45 k-points) and 6 s (192 k-points) on 4 vCPUs (AMD EPYC).", "r²SCAN single point with band energies, 2 runs (8 atoms, 5×5×5 k-mesh): 4 s (bands at 3 k-points) and 15 s (bands at 59 k-points) on 4 vCPUs (AMD EPYC).", "r²SCAN+SOC single point with band energies (8 atoms, 4×4×4 k-mesh, with a search for the band edges over many further k-points): 3 s on one H100 GPU.", "Together these used 20 vCPU-minutes and 3 s of an H100."]}}